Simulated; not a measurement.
{"formula": "InGaSb2", "space_group": "R3m", "property": "plasma frequency and Fermi velocity", "method": {"name": "r²SCAN+rVV10", "program": "The DFT code and BoltzTraP2 26.3.1", "known_error": "In our tests on 28 metals, its plasma frequencies missed the measured ones by 13% in the median and were mostly too high, most of all in the magnets Fe and FeSn, at 1.7 and 2.6 times the measured."}, "caution": "Some of these results are doubtful; see the notes after them.", "values": {"plasma_frequency_eV": null, "rms_fermi_velocity_1e5_m_per_s": null, "resistivity_times_mean_free_path_1e-16_ohm_m2": null}, "structure": {"cell": {"a": 4.463, "c": 21.955}, "sites": [["In", "3a", 0, 0, 0], ["Ga", "3a", 0, 0, 0.4992], ["Sb", "3a", 0, 0, 0.1284], ["Sb", "3a", 0, 0, 0.6195]], "relaxed_in": "r²SCAN+rVV10", "starting_structure": "a calculated one from the Alexandria database"}, "ground_state": {"method": "r²SCAN+rVV10", "program": "dft", "energy_above_hull_meV_per_atom": 24, "magnetic_order": "none"}, "notes_on_the_results": {"notes": ["BoltzTraP2 interpolated the bands from 1248 irreducible k-points. The sums over the Fermi surface are at 300 K, without spin–orbit coupling. The plasma frequency is Drude's, unscreened. All electrons are taken to have one mean free path λ, which isn't calculated. Correlations that make electrons heavier are left out. The figures below failed a check, so they are only a guide, and aren't given as values.", "The plasma frequency is 0.19 eV in the ab plane and 0.12 along c, with a root mean square of 0.17. The root-mean-square velocity is 4.28 × 10⁵ m/s.", "The resistivity times λ is 6900 × 10⁻¹⁶ Ω m² in the ab plane and 15000 along c, with a harmonic mean of 8400. A product of over 999 isn't given as a value, since it is only rough, and the k-mesh's noise can make it far too low.", "With under 0.02 states per eV and atom at the Fermi level the sums are unsure, since the k-meshes may miss or misjudge such small pockets of carriers. The valence and conduction bands overlap by next to nothing, if at all, so the number of carriers depends strongly on the temperature.", "A plasma frequency under 0.2 eV may be mostly the k-mesh's noise.", "The remaining notes are on the crystal's structure and ground state.", "Another structure of this formula, one from Alexandria in space group I-42d, lies 18 meV per atom below the crystal.", "The ground state's bands, in r²SCAN+rVV10, touch or overlap only slightly, and that functional can close a real gap."]}, "run_times": {"this_property": ["r²SCAN+rVV10 single point with band energies, 2 runs (4 atoms, 392 k-points): 10 s (bands at 88 k-points) and 17 s (bands at 169 k-points) on 4 vCPUs (AMD EPYC).", "r²SCAN+rVV10 single point with band energies, 5 runs (4 atoms, 392 k-points): from 5 s (bands at 320 k-points) to 21 s (bands at 1,248 k-points) on 16 vCPUs (AMD EPYC), summing to 54 s.", "BoltzTraP2, band interpolation and Boltzmann transport, 4 runs (4 atoms, 4 bands): from 3 s (88 irreducible k-points) to 10 s (1,248 irreducible k-points) on 4 vCPUs, summing to 21 s.", "Together these used 18 vCPU-minutes."]}}